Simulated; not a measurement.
{"formula": "ScCuZn", "space_group": "P-62m", "property": "plasma frequency and Fermi velocity", "method": {"name": "r²SCAN", "program": "The DFT code and BoltzTraP2 26.3.1", "known_error": "In our tests on 28 metals, its plasma frequencies missed the measured ones by 13% in the median and were mostly too high, most of all in the magnets Fe and FeSn, at 1.7 and 2.6 times the measured."}, "notes": ["BoltzTraP2 interpolated the bands from 312 irreducible k-points. The sums over the Fermi surface are at 300 K, without spin–orbit coupling. The plasma frequency is Drude's, unscreened. All electrons are taken to have one mean free path λ, which isn't calculated. Correlations that make electrons heavier are left out."], "caution": "The crystal's structure or ground state is in some doubt; see the notes after the results.", "values": {"plasma_frequency_eV": 4.83, "rms_fermi_velocity_1e5_m_per_s": 4.8, "resistivity_times_mean_free_path_1e-16_ohm_m2": 11.0, "lowest_plasma_frequency_eV": 4.25, "highest_plasma_frequency_eV": 5.83, "resistivity_times_mean_free_path_along_best_axis_1e-16_ohm_m2": 6.86, "resistivity_times_mean_free_path_along_worst_axis_1e-16_ohm_m2": 15.8}, "structure": {"cell": {"a": 6.801, "c": 3.61}, "sites": [["Sc", "3f", 0.4106, 0, 0], ["Cu", "1a", 0, 0, 0], ["Cu", "2d", "1/3", "2/3", 0.5], ["Zn", "3g", 0.7492, 0, 0.5]], "relaxed_in": "r²SCAN", "starting_structure": "a calculated one from the Open Quantum Materials Database"}, "ground_state": {"method": "r²SCAN", "program": "dft", "energy_above_hull_meV_per_atom": 0, "magnetic_order": "none"}, "notes_on_the_results": {"notes": ["The plasma frequency is 4.25 eV in the ab plane and 5.83 along c, with a root mean square of 4.83. On their own k-mesh, these sums have 0.62 states per eV and atom at the Fermi level.", "The resistivity times λ is 15.8 × 10⁻¹⁶ Ω m² in the ab plane and 6.86 along c, with a harmonic mean of 11.0.", "The remaining notes are on the crystal's structure and ground state.", "Learned potentials relaxed some other structures of this formula and put them higher, and DFT didn't calculate them, so one may still be lower."]}, "run_times": {"this_property": ["r²SCAN single point with band energies, 2 runs (9 atoms, 396 k-points): 35 s (bands at 56 k-points) and 51 s (bands at 140 k-points) on 4 vCPUs (Intel Xeon).", "r²SCAN single point with band energies, 3 runs (9 atoms, 396 k-points): from 11 s (bands at 320 k-points) to 17 s (bands at 312 k-points) on 16 vCPUs, summing to 40 s.", "BoltzTraP2, band interpolation and Boltzmann transport, 3 runs (9 atoms, 6 bands): from 6 s (56 irreducible k-points) to 7 s (312 irreducible k-points) on 4 vCPUs, summing to 20 s.", "Together these used 18 vCPU-minutes."]}}